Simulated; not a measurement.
{"formula": "AgGaSe2", "space_group": "I-42d", "property": "point defect", "of": {"defect": "interstitial H"}, "method": {"name": "DD-RSH-CAM supercell at one k-point, with the atoms held where r²SCAN+rVV10 left them after a search in PBEsol, and corrected for its size", "program": "VASP 6.6.1, with our DFT code for the band gap and the permittivities, and pydefect 0.10.1 for the correction", "known_error": "Hydrogen's levels were 0.13 eV from measured ones on average in eight semiconductors."}, "notes": ["Charges from +1 to −1 were calculated, in a supercell of 48 atoms whose images lie 10.9 Å apart. There, at one mean-value k-point, away from Γ, VASP relaxed 13 defect structures with PBEsol, and then, with r²SCAN+rVV10, the best at each charge that the defect held. A relaxation stops, often at its first step in the second functional, once it is predicted to gain under 4 meV more in the first or 8 meV in the second, and that gain is counted. One that runs out of steps may have up to 50 meV left. The size correction (after Kumagai and Oba) uses a static permittivity of 10.4.", "Only its likeliest places were calculated, so a lower one may have been missed. Only the nearest neighbours are listed, so longer bonds may be left out.", "The remaining notes are on the crystal's structure and ground state.", "r²SCAN+rVV10 puts Cu's and Ag's filled d levels too high, so such a compound's gap is typically 0.6 to 1.1 eV too narrow, and can close."], "structure": {"cell": {"a": 5.989, "c": 10.916}, "sites": [["Ag", "4a", 0, 0, 0], ["Ga", "4b", 0, 0, 0.5], ["Se", "8d", 0.2813, 0.25, 0.125]], "relaxed_in": "r²SCAN+rVV10", "starting_structure": "a calculated one from the Open Quantum Materials Database"}, "values": {"host_band_gap_eV": 1.89, "stable_charges": [1, -1], "transition_levels": [{"charges": "+1/-1", "above_valence_band_eV": 1.59, "below_conduction_band_eV": 0.3}]}, "ground_state": {"method": "r²SCAN+rVV10", "program": "our DFT code", "energy_above_hull_meV_per_atom": 0, "magnetic_order": "none"}, "notes_on_the_results": {"notes": ["VASP then ran DD-RSH-CAM on three of the defect's structures and on the perfect cell, with the atoms held. Those are the states that were stable in r²SCAN or might become so, and the hybrid hasn't tested any other charge. The valence-band top is the perfect cell's highest level, moved by r²SCAN's step from its k-point to the true top, and the gap of 1.9 eV is DD-RSH-CAM's by our DFT code. DD-RSH-CAM's share of exact exchange falls from 100% at short range to 13% at long range, which is the inverse of the crystal's electronic permittivity, and is half way between at 0.4 Å.", "As the Fermi level rises through the gap, the defect's charge goes from +1 to −1. (+1/−1) lies 1.59 eV above the valence-band top and 0.30 eV below the conduction-band bottom. It takes more than one electron at once (negative U), and there the charge 0 lies 0.28 eV higher by a hydrogen-like estimate.", "Counting from the valence-band top, the study from r²SCAN+rVV10's energies, in HSE06's gap of 1.4 eV, has (+1/−1) at 1.15 eV. That puts (+1/−1) 0.29 eV below HSE06's conduction-band bottom.", "At a charge of +1, it has 1 Se at 1.53 Å. At a charge of −1, it has 1 Ga at 1.59 Å, and one Ga atom has moved 0.9 Å towards it.", "The remaining notes are on the crystal's structure and ground state.", "The crystal's relaxation began in space group Cc with 8 atoms in the primitive cell, and ended within 0.03 Å of the higher symmetry of space group I-42d.", "An estimate puts this formula's other structure higher. It rests on a stored DFT result in our DFT code's r²SCAN+rVV10."]}, "run_times": {"this_property": ["Our DFT code, r²SCAN DFPT permittivity and Born charges with their ground state (8 atoms, 120 k-points, further k-points of its own for the field's response): 81 s on 16 vCPUs (AMD EPYC).", "Our DFT code, RPA@r²SCAN dielectric matrix at one q-point with its ground state (8 atoms, 4 k-points, 817 empty bands, 150 eV screening cutoff): 30 s on 16 vCPUs (AMD EPYC).", "Our DFT code, DD-RSH-CAM single point (8 atoms, 75 k-points): 95 s on 16 vCPUs (AMD EPYC).", "Our DFT code, DD-RSH-CAM's screened stand-in single point with band energies (8 atoms, 75 k-points, bands at 3 k-points): 2.1 min on 16 vCPUs (AMD EPYC).", "Our DFT code, r²SCAN single point, 2 runs (8 atoms): 10 s (60 k-points) and 26 s (200 k-points) on 4 vCPUs (AMD EPYC).", "Our DFT code, r²SCAN single point with band energies (8 atoms, 120 k-points, bands at 172 k-points): 15 s on 16 vCPUs (AMD EPYC).", "Our DFT code, r²SCAN single point with band energies, 2 runs (8 atoms): 17 s (5×5×5 k-mesh, bands at 4 k-points) and 19 s (120 k-points, bands at 5 k-points) on 4 vCPUs (AMD EPYC).", "Our DFT code, HSE06 single point with band energies (8 atoms, 75 k-points, bands at 3 k-points): 1.8 min on 16 vCPUs (AMD EPYC).", "Our DFT code, r²SCAN DFPT Γ-point phonons, permittivity and Born charges with their ground state (8 atoms, 120 k-points, further k-points of its own for the field's response): 1.8 min on 16 vCPUs (AMD EPYC).", "pydefect, finite-size charge corrections, 15 runs: 2 to 3 s each on 4 vCPUs, summing to 37 s.", "Its runs, timed or not, include those on the perfect crystal, and the semilocal search for the defect's structures."]}}